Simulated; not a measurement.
{"formula": "Y4P2SeS", "space_group": "P2/m", "property": "optical response and colour of a metal", "method": {"name": "r²SCAN", "program": "dft", "known_error": "In our tests on 21 metals, its reflectance near 633 nm missed the measured one by 4 percentage points in the median, but by 19 to 28 in copper, TiN and AuAl₂, and in an earlier test by 38 in VN."}, "notes": ["The spectrum is that of independent particles, without local fields or spin–orbit coupling. The free electrons' damping isn't calculated, but taken as 0.1 eV. The transitions between bands are smeared by 0.1 eV, and their lifetimes, which would smooth peaks and dips, are left out.", "A reflectance is a flat surface's at normal incidence, and the colour is that of its mirror reflection in daylight. They and ε are means over polarisations. The film is free-standing and has that mean ε, and the sunlight is AM1.5G. The sphere is far smaller than the wavelength, and a value for a range is a mean over photon energy. The dip is the lowest clear local minimum from 390 to 750 nm, and its place is only rough.", "The lowest plasmon is taken as the first energy at which ε₁ rises through zero with an ε₂ under 2, or under 5 if that zero is sharp. The strongest peak of energy loss can lie far higher."], "values": {"unscreened_plasma_energy_of_free_electrons_eV": 4.71, "least_unscreened_plasma_energy_over_polarisations_eV": 4.18, "polarisation_of_plasmon_and_onset": "in the direction in which the crystal conducts best", "lowest_plasmon_eV": 1.83, "interband_onset_eV": null, "width_of_clear_window_above_plasmon_eV": 0.43, "reflectance_percent": {"450 nm": 23, "550 nm": 14, "633 nm": 5, "650 nm": 6}, "permittivity_at_633_nm": {"ε1": 1.5, "ε2": 1.2}, "dip_in_reflectance": {"wavelength_nm": 630, "reflectance_percent": 5}, "interband_ε2": {"0.5 eV": 2.8, "0.75 eV": 2.0, "1 eV": 6.5, "1.25 eV": 3.0, "1.5 eV": 1.5, "2 eV": 0.85, "3 eV": 5.0, "5 eV": 7.5}, "colour_CIELAB": {"L*": 43, "a*": -10, "b*": -20, "C*": 23}, "sunlight_absorbed_by_an_opaque_piece_percent": 52, "daylight_through_a_10_nm_film_percent": 82, "width_of_hyperbolic_range_eV": 0.0, "absorption_of_a_small_sphere_in_water_um2_per_um3": {"400 to 700 nm": 8.9, "700 to 1350 nm": 29}, "mean_interband_ε2_from_800_to_2500_nm": 3.3}, "structure": {"cell": {"a": 6.926, "b": 3.994, "c": 6.976, "beta": 109.33}, "sites": [["Y", "2m", 0.2599, 0, 0.7667], ["Y", "2n", 0.2494, 0.5, 0.2366], ["P", "1a", 0, 0, 0], ["P", "1e", 0.5, 0.5, 0], ["Se", "1f", 0, 0.5, 0.5], ["S", "1g", 0.5, 0, 0.5]], "relaxed_in": "r²SCAN", "starting_structure": "a calculated one from the Alexandria database"}, "ground_state": {"method": "r²SCAN", "program": "dft", "energy_above_hull_meV_per_atom": 6, "magnetic_order": "none"}, "notes_on_the_results": {"notes": ["The free electrons' plasma energy is 4.71 eV (5.0 at 3° from a, 4.9 along b and 4.2 nearly perpendicular to the ab plane). The plasmon is given for light polarised in the direction in which the crystal conducts best. With the transitions between bands, the lowest plasmon lies at 1.83 eV, where that polarisation's ε₁ rises through zero and ε₂, with the free electrons' part, is 0.89.", "Up to 8 eV, the mean ε₂ of the transitions between bands has local peaks of 7.0 at 1.0 eV and 8.1 at 6.0 eV. For light polarised in the direction in which the crystal conducts best, the ε₂ of the transitions between bands is already over 1 at 0.3 eV, the lowest energy that is looked at, so no onset is given. But it falls under 1 higher up. Counting only energies below 5 eV, it stays there longest from 1.32 eV, and that stretch ends at 2.26 eV. It stays under 1 from the plasmon up to 2.26 eV, which is a clear window of 0.43 eV.", "At 633 nm, depending on the polarisation, the reflectance runs from 3 to 10%, a contrast of 7 points.", "Between 0.5 and 5 eV, a small sphere of it in water absorbs with its most prominent peak at 1.57 eV, where its cross-section for each volume is 110 μm² per μm³ and ε is −3.6 + 1.1i for the polarisation that absorbs most. The sphere's plasmon needs ε₁ near −3.5 and a small ε₂.", "From 6.70 eV to 7.53 eV, ε₁ is negative for one polarisation and positive for another. But to count as hyperbolic it has to be larger in size than ε₂ in both, and no such range is 0.05 eV wide. Within that stretch it comes nearest at 7.08 eV, where ε is −0.91 + 7.1i along a and 1.1 + 6.6i perpendicular to the ab plane."]}, "run_times": {"this_property": ["r²SCAN single point with independent-particle optics (8 atoms, 336 k-points, 168-point k-mesh for the optics, 111 bands, k·p interpolation between the k-points): 98 s on 4 vCPUs (AMD EPYC)."]}}